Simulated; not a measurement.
{"formula": "Ag2PdAlF6", "space_group": "P-1", "property": "a calculation that gave no result", "of": {"calculation": "magnetocrystalline anisotropy", "settings": {"functional": "r2SCAN", "self-consistent": false}}, "method": {"name": "magnetocrystalline anisotropy, for the crystal as relaxed in r²SCAN", "program": "dft"}, "notes": ["The remaining notes are on the crystal's structure and ground state.", "r²SCAN can choose the wrong magnetic order, or give one to a crystal that really has none."], "caution": "The crystal's structure or ground state is in some doubt; see the notes after the results.", "structure": {"cell": {"a": 5.101, "b": 5.279, "c": 5.475, "alpha": 65.44, "beta": 73.57, "gamma": 88.71}, "sites": [["Ag", "2i", 0.1974, 0.8092, 0.4822], ["Pd", "1a", 0, 0, 0], ["Al", "1e", 0.5, 0.5, 0], ["F", "2i", 0.2471, 0.38, 0.8864], ["F", "2i", 0.2519, 0.4306, 0.3302], ["F", "2i", 0.4041, 0.8567, 0.8419]], "relaxed_in": "r²SCAN", "starting_structure": "a calculated one from the Alexandria database"}, "ground_state": {"method": "r²SCAN", "program": "dft", "energy_above_hull_meV_per_atom": 60, "magnetic_order": "antiferromagnetic"}, "notes_on_the_results": {"notes": ["The anisotropy is not settled, since second variation couldn't be solved, and self-consistent runs alone aren't made for an order of so low a symmetry. The finest k-mesh has 40 points, with a smearing of 0.05 eV.", "The remaining notes are on the crystal's structure and ground state.", "Without a U, the gap in r²SCAN of a compound with moments on an open d shell can be several times too narrow."]}, "run_times": {"this_calculation": ["r²SCAN single point with force-theorem magnetic anisotropy, stopped by an error (20 atoms, 40 k-points, spin-polarised): 45 s on 16 vCPUs (AMD EPYC).", "r²SCAN single point (20 atoms, 40 k-points, spin-polarised): 23 s on 16 vCPUs (AMD EPYC).", "pymatgen, Ewald sums of magnetic dipoles: 1 s on 4 vCPUs (AMD EPYC).", "Together these used 18 vCPU-minutes."]}}